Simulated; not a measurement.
{"formula": "Ni2VGa", "space_group": "Fm-3m", "property": "relaxed structure and ground state", "method": {"name": "r²SCAN", "program": "ABINIT 10.8.3", "in_general": "The crystal is relaxed with density functional theory in ABINIT, a plane-wave PAW code, using r²SCAN, a meta-GGA functional, with spin. DFT starts from a learned potential's guess (PET-MAD or PET-OMat) where that lies near the starting structure, and from the starting structure too where the guess goes far. A few collinear magnetic orders are tried wherever a moment survives, and the relaxation keeps the starting symmetry unless such an order lowers it. All this is at 0 K, for perfectly ordered crystals, without zero-point energy, spin–orbit coupling, a Hubbard U or long-range dispersion forces. ABINIT's PAW files are the JTH set, which was made with PBE."}, "structure": {"cell": {"a": 5.752}, "sites": [["Ni", "8c", 0.25, 0.25, 0.25], ["V", "4a", 0, 0, 0], ["Ga", "4b", 0.5, 0.5, 0.5]], "relaxed_in": "r²SCAN", "starting_structure": "a measured one from the Crystallography Open Database", "before_relaxation": {"space_group": "Fm-3m", "cell": {"a": 5.806}, "sites": [["Ni", "8c", 0.25, 0.25, 0.25], ["V", "4a", 0, 0, 0], ["Ga", "4b", 0.5, 0.5, 0.5]]}}, "values": {"volume_Å3_per_atom": 11.89, "density_g_per_cm3": 8.31, "formation_energy_eV_per_atom": -0.303, "band_gap_eV": 0.0, "magnetic_order": "none"}, "measured": ["Measured at an unlisted temperature: a = 5.806 Å (Dopovidi Akademii Nauk Ukrains'koi RSR, page 1329, 1962; COD 1522462). The relaxed volume is 2.8% smaller."], "notes_on_the_results": {"notes": ["Relaxed Ni₂VGa: space group Fm-3m, 4 atoms in the primitive cell, 11.89 Å³ per atom, 8.31 g/cm³", "Neighbours: Ni has 4 V at 2.49 Å, 4 Ga at 2.49 Å and 6 Ni at 2.88 Å. V has 8 Ni at 2.49 Å and 6 Ga at 2.88 Å. Ga has 8 Ni at 2.49 Å and 6 V at 2.88 Å.", "Formation energy: −0.303 eV per atom, from ferromagnetic fcc Ni (space group Fm-3m), bcc V (space group Im-3m) and α-Ga (space group Cmce).", "Magnetism: no moments. No lower state came from starting with parallel or opposed spins.", "Band gap (r²SCAN): none, so it is a metal. The density of states at the Fermi level, averaged over about 0.1 eV, is 0.71 per eV per atom."]}, "run_times": {"this_calculation": ["ABINIT, r²SCAN single point, 7 runs (light settings): from 46 s (4 atoms, 8×8×8 k-mesh) to 12 min (8 atoms, 256 k-points, spin-polarised) on 16 vCPUs, summing to 29 min.", "The learned potential PET-OMat, finite-difference Hessian to precondition DFT's relaxation, 2 runs (4 atoms): 8 s each on 4 vCPUs (Intel Xeon).", "ABINIT, r²SCAN relaxation, 2 runs (4 atoms, 2 steps): 1.7 min (432 k-points) and 2.7 min (13×13×13 k-mesh) on 16 vCPUs (AMD EPYC).", "ABINIT, r²SCAN single point with band energies (4 atoms, 1,024 k-points, bands at 96 k-points): 82 s on 16 vCPUs (AMD EPYC).", "Together these used 9.3 vCPU-hours."]}}